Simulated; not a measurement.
{"formula": "LaMg3P3", "space_group": "P6_3/mmc", "property": "Bader charges", "method": {"name": "r²SCAN, with Bader's analysis of the density", "program": "our DFT code", "known_error": "In our tests on over 100 crystals, our DFT code's and VASP's mean charges of an element differed by 0.01 e in the median, and by about 0.3 e at most, in perchlorates, where our DFT code's match a calculation with all the electrons."}, "notes": ["Sites are numbered by element in the order of the structure's list, and are given only where an element's atoms differ by 0.05 e or more.", "A Bader charge is not an oxidation state: in a salt it's usually smaller, and in an alloy it also counts how the atoms share the space.", "Our own script averages the atoms' charges, and gives any maximum of the density on a bond between two like atoms of a non-metal or metalloid to those atoms.", "The remaining notes are on the crystal's structure and ground state.", "The gap in r²SCAN is typically 20 to 30% too narrow, by our tests."], "values": {"mean_charges_e": {"La": 1.72, "Mg": 1.62, "P": -2.19}, "charges_of_unlike_sites_e": {"P1": -2.4, "P2": -2.08}, "mean_basin_volumes_Å3": {"La": 21.9, "Mg": 6.9, "P": 40.8}}, "structure": {"cell": {"a": 4.254, "c": 21.065}, "sites": [["La", "2a", 0, 0, 0], ["Mg", "2c", "1/3", "2/3", 0.25], ["Mg", "4f", "1/3", "2/3", 0.6322], ["P", "2d", "1/3", "2/3", 0.75], ["P", "4f", "1/3", "2/3", 0.0834]], "relaxed_in": "r²SCAN", "starting_structure": "a calculated one, made by putting other elements into a structure from the Materials Project or the Crystallography Open Database and relaxing it with the learned potential PET-OMat"}, "ground_state": {"method": "r²SCAN", "program": "our DFT code", "energy_above_hull_meV_per_atom": 19, "magnetic_order": "none"}, "run_times": {"this_property": ["Our DFT code, r²SCAN single point with Bader charges (14 atoms, 162 k-points): 19 s on 4 vCPUs (AMD EPYC)."]}}